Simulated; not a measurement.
{"formula": "Ba2PtZrO6", "space_group": "Fm-3m", "property": "lattice thermal conductivity", "of": {"temperature_K": 300}, "method": {"name": "the phonons' Boltzmann equation with three-phonon, four-phonon and isotope scattering, and wave-like tunnelling between branches, on forces from r²SCAN", "program": "The DFT code, phono3py 4.13 and FourPhonon 1.3, with our own scripts for the force constants", "known_error": "In our test of r²SCAN near 300 K on 44 crystals that are bonded in three dimensions, it lay typically 13% above single crystals' measured values and 50% above polycrystals', and one in ten was off by a factor of 2."}, "notes": ["The crystal is taken as perfectly ordered, and any mixing of its elements on one kind of site, as in a solid solution, would usually lower the conductivity, and greatly if their masses differ widely.", "The conductivity is a mean over directions, for the perfect lattice as it is at 0 K, whether or not that survives to this temperature.", "The force constants were fitted to the forces in 52 randomly displaced supercells, with Born charges found by perturbation theory with r²SCAN.", "The strongest bonds set the cubic forces' share, which says little of a loosely held atom.", "The carriers' medians are weighted by the heat that each mode carries, and that of the free path needn't be the product of the other two. These medians follow whichever modes still carry the heat, so more scattering can raise them.", "Branches are counted from the lowest at each wavevector.", "The phonons' mesh has 729 wavevectors, and a listed mode's share of the heat is that of all its equivalent wavevectors together. The modes nearest Γ also stand for the longer waves that the mesh misses, so their shares, and those of the lowest frequencies, depend on the mesh.", "Tunnelling between branches is in the conductivity, and is left out of the shares of the heat and of the medians.", "Wavevectors q are in the reciprocal axes of the conventional cell.", "The values leave out spin–orbit coupling.", "The remaining notes are on the crystal's structure and ground state.", "In our tests on compounds of Rh, Ir, Pd, Pt or Au with oxygen or a halogen, the gap in r²SCAN was typically 30 to 50% narrower than HSE06's, which may itself be too wide.", "With spin–orbit coupling a gap in r²SCAN is usually too narrow, so it needn't be nearer the real one than the gap without."], "values": {"conductivity_W_per_m_K": 8.9, "isotopically_pure_conductivity_W_per_m_K": 9.0, "conductivity_in_100_nm_grains_W_per_m_K": 5.6, "frequency_below_which_heat_is_carried_in_100_nm_grains_cm-1": {"50%": 91, "90%": 277}, "percent_of_heat_by_the_lowest_three_branches_in_100_nm_grains": 52, "lattice_thermal_diffusivity_mm2_per_s": 3.7, "isochoric_heat_capacity_MJ_per_m3_K": 2.43, "heat_carriers": {"median_free_path_nm": 55, "median_speed_km_per_s": 3.1, "median_lifetime_ps": 13, "percent_of_heat_capacity_that_carries_half_the_heat": 0.89}, "frequency_below_which_heat_is_carried_cm-1": {"50%": 70, "90%": 212}, "percent_of_heat_by_frequency_cm-1": {"0 to 50": 36, "50 to 100": 32, "100 to 150": 12, "150 to 200": 9, "200 to 250": 3, "250 to 300": 2, "300 to 350": 2, "over 350": 3}, "percent_of_heat_by_branch": {"1": 22, "2": 21, "3": 25, "4": 3, "5": 1, "6": 1, "7 to 30": 27}, "modes_that_carry_the_most_heat": [{"branch": 3, "at": "q = (1/9, 1/9, 1/9)", "equivalent_wavevectors": 8, "frequency_cm-1": 46, "speed_km_per_s": 5.7, "lifetime_ps": 38, "percent_of_heat": 8.5}, {"branch": 2, "at": "q = (1/9, 1/9, 1/9)", "equivalent_wavevectors": 8, "frequency_cm-1": 29, "speed_km_per_s": 3.5, "lifetime_ps": 69, "percent_of_heat": 5.9}, {"branch": 1, "at": "q = (1/9, 1/9, 1/9)", "equivalent_wavevectors": 8, "frequency_cm-1": 29, "speed_km_per_s": 3.5, "lifetime_ps": 69, "percent_of_heat": 5.9}, {"branch": 3, "at": "q = (1/3, 1/9, 1/9)", "equivalent_wavevectors": 24, "frequency_cm-1": 87, "speed_km_per_s": 5.0, "lifetime_ps": 13, "percent_of_heat": 4.7}, {"branch": 3, "at": "q = (2/9, 0, 0)", "equivalent_wavevectors": 6, "frequency_cm-1": 57, "speed_km_per_s": 6.0, "lifetime_ps": 27, "percent_of_heat": 4.7}, {"branch": 3, "at": "q = (2/9, 2/9, 0)", "equivalent_wavevectors": 12, "frequency_cm-1": 75, "speed_km_per_s": 5.4, "lifetime_ps": 20, "percent_of_heat": 4.6}, {"branch": 2, "at": "q = (2/9, 0, 0)", "equivalent_wavevectors": 6, "frequency_cm-1": 29, "speed_km_per_s": 3.1, "lifetime_ps": 61, "percent_of_heat": 2.9}, {"branch": 1, "at": "q = (2/9, 0, 0)", "equivalent_wavevectors": 6, "frequency_cm-1": 29, "speed_km_per_s": 3.1, "lifetime_ps": 61, "percent_of_heat": 2.9}], "heat_capacity_weighted_anharmonic_linewidth_percent_of_frequency": 1.5, "cubic_forces_at_classical_thermal_displacements_percent_of_harmonic": 14, "four_phonon_percent_of_heat_carrying_phonons_scattering": 5, "tunnelling_percent_of_conductivity": 3}, "structure": {"cell": {"a": 8.211}, "sites": [["Ba", "8c", 0.25, 0.25, 0.25], ["Pt", "4a", 0, 0, 0], ["Zr", "4b", 0.5, 0.5, 0.5], ["O", "24e", 0.2464, 0, 0]], "relaxed_in": "r²SCAN", "starting_structure": "a calculated one from the Alexandria database"}, "ground_state": {"method": "r²SCAN", "program": "dft", "energy_above_hull_meV_per_atom": 0, "magnetic_order": "none"}, "notes_on_the_results": {"notes": ["The conductivity would be 5% higher without four-phonon scattering, and 1% lower in the relaxation-time approximation.", "Our own correction for the longest sound waves, which phono3py's mesh samples poorly, gives 15% of the conductivity.", "The grains' walls are taken to scatter every phonon. The conductivity in grains includes 0.29 W/(m K) of tunnelling, which was calculated again with the walls' scattering added to the modes' widths.", "Tunnelling isn't calculated again for the mean values without four-phonon scattering and with one isotope of each element, but is held at 0.30 W/(m K).", "By the fitted force constants, the lowest optical mode at Γ is 119 cm⁻¹, with 100% of its kinetic energy on Ba; and the lowest mode of the waves that double the cell, at L, is 90 cm⁻¹, moving the atoms mostly across the wavevector, with 87% of its kinetic energy on Ba and 11% on Zr. A mode can be low because its atoms are heavy, so these shares needn't show which atom is held most loosely.", "A separate calculation of its harmonic spectrum, by frozen waves, found no imaginary mode at its own wavevectors."]}, "run_times": {"this_property": ["Drawing of randomly displaced supercells: 1 s on 4 vCPUs (AMD EPYC).", "r²SCAN single point, 34 runs: from 12 s (30 atoms, 9 k-points) to 23 s (40 atoms, 12 k-points) on 4 vCPUs (AMD EPYC), summing to 9.9 min.", "r²SCAN single point, 22 runs (50 atoms): from 7 s (9 k-points) to 12 s (12 k-points) on 16 vCPUs (AMD EPYC), summing to 3.3 min.", "r²SCAN DFPT permittivity and Born charges with their ground state (10 atoms, 5×5×5 k-mesh, further k-points of its own for the field's response): 35 s on 4 vCPUs (AMD EPYC).", "phono3py and FourPhonon, phonon Boltzmann transport with three-phonon scattering and randomly sampled four-phonon processes, after a fit of force constants to given forces (10 atoms, 729 three-phonon q-points): 1.9 min on 16 vCPUs (AMD EPYC).", "Together these used 2.1 vCPU-hours."]}}